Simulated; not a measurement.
{"formula": "CoPt2Te6", "space_group": "C2/m", "property": "plasma frequency and Fermi velocity", "method": {"name": "r²SCAN+rVV10", "program": "The DFT code and BoltzTraP2 26.3.1", "known_error": "In our tests on 28 metals, its plasma frequencies missed the measured ones by 13% in the median and were mostly too high, most of all in the magnets Fe and FeSn, at 1.7 and 2.6 times the measured."}, "notes": ["BoltzTraP2 interpolated the bands from 713 irreducible k-points. The sums over the Fermi surface are at 300 K, without spin–orbit coupling. The plasma frequency is Drude's, unscreened. All electrons are taken to have one mean free path λ, which isn't calculated. Correlations that make electrons heavier are left out."], "structure": {"cell": {"a": 12.038, "b": 3.913, "c": 10.829, "beta": 113.19}, "sites": [["Co", "2a", 0, 0, 0], ["Pt", "4i", 0.3362, 0, 0.6698], ["Te", "4i", -0.0007, 0, 0.7651], ["Te", "4i", 0.3279, 0, 0.4178], ["Te", "4i", 0.3499, 0, 0.9228]], "relaxed_in": "r²SCAN+rVV10", "starting_structure": "a calculated one from the Alexandria database"}, "values": {"plasma_frequency_eV": 2.43, "rms_fermi_velocity_1e5_m_per_s": 4.21, "resistivity_times_mean_free_path_1e-16_ohm_m2": 39.2, "lowest_plasma_frequency_eV": 2.08, "highest_plasma_frequency_eV": 2.96, "resistivity_times_mean_free_path_along_best_axis_1e-16_ohm_m2": 30.2, "resistivity_times_mean_free_path_along_worst_axis_1e-16_ohm_m2": 53.3}, "ground_state": {"method": "r²SCAN+rVV10", "program": "dft", "energy_above_hull_meV_per_atom": 44, "magnetic_order": "none"}, "notes_on_the_results": {"notes": ["The plasma frequency is 2.96 eV along b, 2.15 at 9° from the normal to the bc plane and 2.08 at 9° from c, with a root mean square of 2.43. On their own k-mesh, these sums have 0.33 states per eV and atom at the Fermi level.", "The resistivity times λ is 30.2 × 10⁻¹⁶ Ω m² along b, 40.4 along a and 53.3 normal to the ab plane, with a harmonic mean of 39.2.", "The remaining notes are on the crystal's structure and ground state.", "The crystal lies 44 meV per atom above another structure of this formula, one built by analogy with a form of PdPt₂Te₆, in space group P-31m.", "Spin–orbit coupling takes the ground state's density of states at the Fermi level from 0.33 to 0.22 per eV per atom."]}, "run_times": {"this_property": ["r²SCAN+rVV10 single point with band energies, 5 runs (9 atoms, 200 k-points): from 14 s (bands at 112 k-points) to 28 s (bands at 320 k-points) on 16 vCPUs (AMD EPYC), summing to 1.8 min.", "BoltzTraP2, band interpolation and Boltzmann transport, 3 runs (9 atoms): from 3 s (5 bands, 112 irreducible k-points) to 4 s (7 bands, 713 irreducible k-points) on 4 vCPUs (AMD EPYC), summing to 10 s.", "Together these used 30 vCPU-minutes."]}}